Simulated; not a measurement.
{"formula": "Nb2Co2Ir", "space_group": "P4/mbm", "property": "magnetocrystalline anisotropy and orbital moments", "method": {"name": "r²SCAN with spin–orbit coupling, in the projected form, by second variation, summed by tetrahedra, without the spins' canting", "program": "dft", "known_error": "On 20 ferromagnetic metals in our tests, given their measured structures and orders, it had the measured easy direction for 16 and the anisotropy constant within a factor of two for 10, but another order can reverse its sign. r²SCAN has no unique form for spins that can tilt. On 60 random magnets with small cells, in the DFT code but with smearing, older PAW data and coarser k-meshes, the spin–orbit part in its multicollinear form, which we trust less, differed from the projected form's by a median of 21%, and had the other sign for 6."}, "notes": ["With so heavy an element, second variation can be a third off a self-consistent result.", "The anisotropy is for 0 K, and includes the dipolar energy. We haven't tested the orbital moments against measurements.", "The remaining notes are on the crystal's structure and ground state.", "r²SCAN puts the magnetic metals Cr, Fe and Co too low in energy beside many of their compounds, so one that has been made can seem unstable, most of all where that element is among its competing phases.", "r²SCAN can give a metal moments that are too large, or that the real one lacks, and can choose the wrong order."], "structure": {"cell": {"a": 6.762, "c": 3.086}, "sites": [["Nb", "4g", 0.1823, 0.6823, 0], ["Co", "4h", 0.3805, 0.8805, 0.5], ["Ir", "2b", 0, 0, 0.5]], "relaxed_in": "r²SCAN", "starting_structure": "a calculated one from the Alexandria database"}, "values": {"anisotropy_constant_MJ_per_m3": -0.9, "anisotropy_energy_meV_per_magnetic_atom": -0.2, "easy_plane_at_right_angles_to": "c", "direction_is_clear_of_the_k_point_error": true, "orbital_moments_μB": {"spins along c": {"Nb": -0.004, "Co": 0.043}, "spins along a": {"Nb": 0.002, "Co": 0.048}}}, "ground_state": {"method": "r²SCAN", "program": "dft", "energy_above_hull_meV_per_atom": 54, "magnetic_order": "antiferromagnetic"}, "notes_on_the_results": {"notes": ["In the calculated order, spins are parallel out to 3.09 Å, and opposed in all of the Co–Co pairs at 3.81 Å and in none at 3.84 Å. The real crystal's pattern can be another.", "Spin–orbit coupling is added to the collinear state by second variation. In r²SCAN the spin moments within atomic spheres are Co ±1.11 μB.", "The spins lie in the plane at right angles to c. Along c they cost 0.199 meV per magnetic atom more, so K = −0.90 MJ/m³, to within about 0.07 from the k-points and how they are summed.", "In meV per magnetic atom, the energy along a less that along c is made of −0.209 from spin–orbit coupling in second variation with smearing, +0.005 from removing the smearing and +0.005 from the dipolar fields between the atoms (without a sample's shape). Half the change in each element's spin–orbit energy is Nb −0.096, Co −0.066, Ir −0.046. That splits what two elements cause together equally between them, and would add up to the first part if second order were exact.", "Orbital moments are means over a site's atoms, projected on orthogonalised (Löwdin) atomic orbitals, in second variation, and positive where parallel to the atom's spin.", "The dipolar part is summed over the spin density of the run without spin–orbit coupling. It leaves out each atom's field on itself, taking an atom to be all the points that lie nearest to it.", "In its projected form, r²SCAN sees the spin density only along the direction that is being tested, so a tilt of the spins away from that direction has no exchange field. Symmetry lets the spins cant when they lie along some of these directions. The projected form leaves out the energy of that canting, which can exceed the whole anisotropy, and reverse its sign.", "The finest k-mesh has 6,912 points. The directions' energies are summed on it by tetrahedra, which have no smearing but converge more slowly with the k-mesh. The density, the spin and orbital moments and the elements' shares have a Gaussian smearing of 0.1 eV. The PAW data and the cutoff, of 627 eV, are the defaults of the DFT code."]}, "run_times": {"this_property": ["r²SCAN single point (10 atoms, 256 k-points, spin-polarised): 81 s on 4 vCPUs (Intel Xeon).", "NumPy and SciPy, dipolar sum over the spin density: 12 s on 4 vCPUs (Intel Xeon).", "r²SCAN single point with force-theorem magnetic anisotropy, continued from the converged state, 2 runs (10 atoms, 256 k-points, spin-polarised): 12 min (2,048-point k-mesh for the non-self-consistent bands) and 39 min (6,912-point k-mesh for the non-self-consistent bands) on 4 vCPUs (Intel Xeon).", "Together these used 3.5 vCPU-hours."]}}